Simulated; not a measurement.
{"formula": "ScCo2Ni4", "space_group": "I4/mmm", "property": "orbital make-up of the electronic states", "method": {"name": "r²SCAN, with Löwdin's projections of the states", "program": "our DFT code", "known_error": "In our tests on 61 crystals, our DFT code and VASP agreed within 0.05 eV on a centre and 1 point on a share nine times in ten, but another choice of orbitals often changes a share by 10 to 60% of itself, and typically moves a centre by 0.1 eV, or by 0.3 for an early metal's d and 0.7 for a metal's p."}, "notes": ["Our DFT code projects the states on free atoms' orbitals, made orthogonal by Löwdin's method, and our own script averages over energy, so counts and shares are approximate.", "A shell's centre is the mean energy of the middle 80% of its filled states, over all its element's atoms, and its marks are the means around their 10% and 90% points. Its count includes its share of the bonds, so a formally empty shell has one too.", "Energies are from the Fermi level, and states are counted down to −12 eV, or −17 for Sc 3d. A shell may have gaps between its marks, so its centre is a mean and needn't be a level. Weight in a distant band can pull a mark far out, and the centre too.", "Densities of states are of both spins, and are converged to about 5%, except beside narrow peaks and in dips. Those at the Fermi level are averaged over about 0.1 eV, so beside a steep edge they take in its tail.", "The rest of the states lies in shells that aren't named, such as most elements' outer s, or in no orbital, as between the atoms. Most metals' empty p shells aren't projected on, so their neighbours' counts and shares take in part of that weight.", "The d shell of Sc is wide enough to take in part of the neighbours' states, so its weight in the filled states and at the Fermi level can be too high.", "The remaining notes are on the crystal's structure and ground state.", "r²SCAN puts the magnetic metals Cr, Fe and Co too low in energy beside many of their compounds, so one that has been made can seem unstable, most of all where that element is among its competing phases.", "r²SCAN can give a metal moments that are too large, or that the real one lacks, and can choose the wrong order."], "values": {"filled_shells": {"Sc 3d": {"electrons_per_atom": 2.0, "centre_eV": -2.64, "lower_mark_eV": -5.0, "upper_mark_eV": -0.5}, "Co 3d": {"electrons_per_atom": 7.7, "centre_eV": -3.08, "lower_mark_eV": -4.9, "upper_mark_eV": -1.0}, "Ni 3d": {"electrons_per_atom": 8.9, "centre_eV": -2.15, "lower_mark_eV": -3.8, "upper_mark_eV": -0.7}}, "states_at_the_fermi_level_per_eV_per_atom": 1.11, "mean_states_per_eV_per_atom_in_ranges_from_the_fermi_level": {"−1.5 to 0 eV": 1.46, "−0.3 to 0 eV": 1.15, "0 to 0.3 eV": 0.78, "0 to 1.5 eV": 0.83}, "shares_at_the_fermi_level_percent": {"Ni 3d": 60, "Co 3d": 24, "Sc 3d": 6, "the rest": 10}, "states_at_the_fermi_level_per_eV_per_atom_of_its_element": {"Sc 3d": 0.51, "Co 3d": 0.92, "Ni 3d": 1.18}}, "structure": {"cell": {"a": 6.042, "c": 4.628}, "sites": [["Sc", "2a", 0, 0, 0], ["Co", "4d", 0, 0.5, 0.25], ["Ni", "8h", 0.3029, 0.3029, 0]], "relaxed_in": "r²SCAN", "starting_structure": "a calculated one from the Alexandria database"}, "ground_state": {"method": "r²SCAN", "program": "our DFT code", "energy_above_hull_meV_per_atom": 76, "magnetic_order": "ferromagnetic"}, "notes_on_the_results": {"notes": ["Within 1.5 eV of the Fermi level the density of states, per eV and atom and averaged over about 0.1 eV, is highest (2.96) at −1.15 eV. Within 1.5 eV of the Fermi level it is lowest (0.52) at +1.40 eV."]}, "run_times": {"this_property": ["Our DFT code, r²SCAN single point with density of states (7 atoms, 10×10×10 k-mesh, 18×18×18 k-mesh for the density of states, spin-polarised): 48 s on 16 vCPUs (AMD EPYC)."]}}